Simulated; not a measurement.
{"step": "SiH4* → SiH3* + H*", "covered_by": "iPr-dad*, 1 in the cell, or 0.6 a nm²", "abbreviations": {"iPr-dad": "1,4-diisopropyl-1,4-diazabutadiene, C8H16N2"}, "face": "CoSi(100)", "about": "Part of a network of reactions for the thermal atomic layer deposition of CoSi on itself. The slab was cut from the crystal at rev-vdW-DF2's lattice (a = 4.419 Å), and is 7.5 Å thick, with its lowest 50% of atoms held and Co and Si outermost. In rev-vdW-DF2 it had the lowest surface energy, by only 1 to 3%, of 29 endings of 6 low-index faces that aren't polar, each in its smallest cell, at chemical potentials midway between those of the film's equilibria with its two neighbouring solids. In rev-vdW-DF2's tests of this slab with Cl, CO and an adatom, a finer k-mesh than the energies' moved an energy of adsorption by up to 0.008 eV (0.5%), a wider cell (where the site was the same) by 0.005 eV (0.3%), and more held layers by 0.01 eV (0.7%), where the percentages are of those energies' mean size. The clean slab has no moment in rev-vdW-DF2, but r²SCAN+rVV10 has a magnetic state that is 20 meV an atom lower, which isn't used.", "method": "Plane-wave PAW DFT in our DFT code. rev-vdW-DF2 made the structures and vibrations, from starts that learned potentials proposed, and r²SCAN+rVV10, optB88-vdW and RPBE are single points on those structures. optB88-vdW is close kin to rev-vdW-DF2, so their agreement shows little. RPBE has no dispersion, so it binds large fragments too weakly, to the slab and to each other. A star marks what is adsorbed. Energies are electronic, with no zero-point energy unless they say so. PET-MAD ran with D3 dispersion. The slab is Co64Si64, with its lowest 64 atoms held, in a cell of 1.56 nm² by 25 Å, with a dipole correction. Its k-mesh is 2×2 shifted for structures and 2×2 shifted for energies, which are extrapolated from a Gaussian smearing of 0.2 eV. Each energy had a search for lower electronic states. rev-vdW-DF2's also tested for a magnet, and the other methods have spin only where it found one. In a bond or a structure the slab's atoms are marked (s) and the layer's (l), and z is from the slab's highest atom under the layer alone. Atoms count as bonded within 1.22 times the sum of their covalent radii plus 0.1 Å, and hollows of different stacking aren't told apart. Wavenumbers are with the slab held still, so by the reduced mass the stretch of a bond to one of its atoms is too low, by up to about half where that atom is much the lighter. The layer is held still too, so the stretch of a heavy atom's bond to one of its light atoms can be several times too low. The layer's copies are spectators, and whatever the equation names is added to them. Every structure has that same count, which stay whole on the slab but are arranged anew, and its energy is taken against the layer alone, as its own search arranged it, which needn't be the lowest way. What is added can squeeze the spectators into the rest of a small cell, which can cost more than on a wide face at this coverage. Only a metal atom that is added, bare or in a complex, may bond to spectators, and not if one of its ligands is their like. Any other bond to one counts as another species, and so as another step. Whether such a layer would form, or last at a process's temperature, isn't tested here. Each reactant and product is at its lowest found, in a cell of its own with the whole layer. But SiH4* was sought by landing the free molecule, so a lower form may lie behind a barrier. A path may pass through such a form, and the values still count from the given one.", "the_layer_alone_in_rev-vdW-DF2": {"copies_by_their_bonds": {"C to 1 Co; C to 1 Co and 1 Si; N to 1 Co and 1 Si; N to 1 Si": 1}}, "search": "The learned potential PET-MAD began 18 scans and 40 guesses with the bonds half made, tried tops in 64 further arrangements of the spectators, and refined the lowest. DFT tried 3 of its lowest paths, and a lower one may exist. Moves between sites, of the spectators too, are taken to be faster than the step.", "known_errors": ["Against 15 barriers of small molecules on Ru, Rh, Ir and NiAl, derived from measurements (three are those of functionals that match molecular beams, one of them RPBE), the mean absolute error was 0.41 eV (46% of the mean size) in rev-vdW-DF2, 0.50 (55%) in r²SCAN+rVV10, 0.35 (39%) in optB88-vdW and 0.16 (18%) in RPBE. On average rev-vdW-DF2 put the 7 from the gas 0.56 eV (77%) too low, the 5 splittings on the surface 0.29 eV (31%) too low and the 3 recombinations 0.28 eV (22%) too high. In rev-vdW-DF2, 29 differences between them of over 0.2 eV (0.87 on average) were 58% off, and 86% had the right sign. So rev-vdW-DF2 missed our pass mark (0.2 eV and 25%, with differences under 50% off and 85% right in sign). RPBE met it. Trends between faces are barely tested. No measured case had a halogen, a precursor or a large ligand, or was on Mo or a silicide.", "That check is of clean faces. Among spectators only two values were checked, water's binding among O on Ru and CO's barrier to burning among O on Rh (with 0.44 of a layer, against the measured 0.5), and the mean absolute error was 0.18 eV (20% of the mean size) in rev-vdW-DF2, 0.33 (37%) in r²SCAN+rVV10, 0.18 (21%) in optB88-vdW and 0.27 (30%) in RPBE. These are too few for a pass.", "A lower arrangement may exist. A fragment that is no step's reactant has seldom had such a start.", "Of 161 random states and tops on covered faces, a search twice as long from another seed found one lower by over 0.1 eV for 29 (18%), by 1.12 eV at most, and only a higher one for 25. It found one for 1 of the 2 that had none.", "In 14 random cases with no spin in the narrower cells, VASP's r²SCAN+rVV10 gave the saddles' heights over their two ends within 0.008 eV of this program's on average (1.0% of their mean size), and 0.04 eV at worst."], "outcome": "The top is a saddle that was converged on DFT's forces, with a negative curvature along its mode. DFT relaxations from its two sides gave the structures before and after it. Those could stop at 0.05 eV/Å, so either may be a shelf and no true minimum. The saddle's mode hardly changes the reacting Si–H distance, so it's mainly another motion, such as a turn, a slide or an approach to the slab.", "top_above_the_reactants_eV": {"covered": {"rev-vdW-DF2": 0.11, "r²SCAN+rVV10": 0.12, "optB88-vdW": 0.15, "RPBE": 0.18, "range": "0.07 eV, 50% of their mean size (0.04 eV without RPBE)"}}, "top_above_the_free_molecule_eV": {"covered": {"rev-vdW-DF2": -1.1, "r²SCAN+rVV10": -1.28, "optB88-vdW": -1.01, "RPBE": -0.41, "range": "0.87 eV, 92% of their mean size (0.27 eV without RPBE)", "signs": "agree"}, "clean": {"rev-vdW-DF2": -0.98, "r²SCAN+rVV10": -1.15, "optB88-vdW": -0.89, "RPBE": -0.4}}, "top_above_the_products_eV": {"covered": {"rev-vdW-DF2": 0.66, "r²SCAN+rVV10": 0.8, "optB88-vdW": 0.55, "RPBE": 0.44, "range": "0.36 eV, 59% of their mean size (0.25 eV without RPBE)"}, "clean": {"rev-vdW-DF2": 0.45, "r²SCAN+rVV10": 0.59, "optB88-vdW": 0.33, "RPBE": 0.37}}, "reaction_energy_eV": {"covered": {"rev-vdW-DF2": -0.55, "r²SCAN+rVV10": -0.67, "optB88-vdW": -0.41, "RPBE": -0.26, "range": "0.41 eV, 87% of their mean size (0.26 eV without RPBE)", "signs": "agree"}}, "rise_of_the_top_from_the_clean_face_eV": {"rev-vdW-DF2": -0.12, "r²SCAN+rVV10": -0.14, "optB88-vdW": -0.13, "RPBE": -0.01, "range": "0.13 eV, of values near zero (0.02 eV without RPBE)", "signs": "too near zero to tell"}, "entrance": "PET-MAD pressed the molecule through the layer onto the slab and lifted it off in several ways, and DFT relaxed only the highest point of the lowest one or two, with the height of its centre held and springs that keep its bonds from stretching far, which can raise it. A point whose layer then moved by over 0.8 Å is passed over, so the easiest way in may be lower. It lay 6.0 Å from the slab, and at -0.10 eV against the free molecule in rev-vdW-DF2. So no clear barrier over the gas was seen, but the potential may hide one further in. The layer moved by up to 0.3 Å in that relaxation, so a point further in may lie higher.", "rates": {"about": "By transition-state theory, at kT/h over the highest in free energy of the top and the two sides, with no tunnelling, diffusion or count of equivalent paths. Where two fragments meet, a constant is per site, and is to be multiplied by both coverages. The adsorbate's atoms vibrate harmonically on a rigid slab, with imaginary modes and those under 50 cm⁻¹ raised to that, which understates the entropy of what is loosely bound. They leave out the layer's own vibrations and the entropy of its arrangements.", "°C": [200, 300, 400], "forward": {"rev-vdW-DF2_zero_point_change_to_the_top_eV": -0.04, "rev-vdW-DF2_prefactor_over_the_top_at_300_°C_per_s": "1.0e+12", "log10_rate_constant_per_s": {"rev-vdW-DF2": [11.3, 11.4, 11.5], "r²SCAN+rVV10": [11.1, 11.3, 11.4], "optB88-vdW": [10.9, 11.1, 11.2], "RPBE": [10.5, 10.8, 11.0], "range": [0.8, 0.6, 0.5], "range_without_RPBE": [0.4, 0.3, 0.3]}}, "backward": {"rev-vdW-DF2_zero_point_change_to_the_top_eV": 0.0, "rev-vdW-DF2_prefactor_over_the_top_at_300_°C_per_s": "4.0e+12", "log10_rate_constant_per_s": {"rev-vdW-DF2": [5.5, 6.8, 7.6], "r²SCAN+rVV10": [4.1, 5.6, 6.6], "optB88-vdW": [6.7, 7.7, 8.5], "RPBE": [7.9, 8.7, 9.3], "range": [3.8, 3.1, 2.7], "range_without_RPBE": [2.6, 2.1, 1.9]}}, "from_the_gas": {"about": "Of an ideal gas that is trapped at every collision, and then either leaves or takes this step, on 15 sites a nm². It assumes a free way to where the path begins, which may be a ready hole in the layer, so the real chance may be orders of magnitude lower.", "collisions_per_site_and_s_at_10_Pa": [14000.0, 13000.0, 12000.0], "log10_chance_per_collision_if_the_way_in_is_free": {"rev-vdW-DF2": [0.0, 0.0, 0.0], "r²SCAN+rVV10": [0.0, 0.0, 0.0], "optB88-vdW": [0.0, 0.0, 0.0], "RPBE": [0.0, -0.2, -0.4], "range": [0.0, 0.2, 0.4], "range_without_RPBE": [0.0, 0.0, 0.0]}}}, "in_rev-vdW-DF2": {"apart": {"SiH4*": "Si to 1 Co; H to 1 Co", "H*": "H to 1 Co", "SiH3*": "Si to 2 Co and 2 Si; H to 1 Co"}, "along_the_path": {"before": {"eV_against_the_top_on_the_structures_mesh": -0.11, "parting_Si1–H4_Å": 1.86, "bonded": "Si to 1 Co; H to 1 Co"}, "top": {"eV_against_the_top_on_the_structures_mesh": 0.0, "parting_Si1–H4_Å": 1.97, "bonded": "Si to 1 Co and 1 Si; H to 1 Co"}, "after": {"eV_against_the_top_on_the_structures_mesh": -0.24, "parting_Si1–H4_Å": 2.48, "bonded": "Si to 2 Co and 1 Si; H to 1 Co (×2)"}}, "at_the_top": {"bonds_to_the_slab_Å": {"Si1–Co(s)": [2.28], "Si1–Si(s)": [2.85], "H4–Co(s)": [1.52]}, "own_bonds_Å": {"Si1–H2": 1.51, "Si1–H3": 1.5, "Si1–H5": 1.59}, "bader_charge_e": -0.12, "bader_charges_e": {"Si1": 2.02, "H2": -0.65, "H3": -0.66, "H4": -0.24, "H5": -0.6}, "work_function_eV": {"the_layer_alone": 3.91, "with_it": 4.04}, "moment_of_the_cell_μB": {"the_layer_alone": 0.19, "with_it": 0.24}, "wavenumbers_cm-1": "25 140 278 287 484 500 572 633 861 891 906 1488 1835 2059 2093", "to_the_nearest_spectators_Å": ["H3–H(l) 2.20"], "structure_Å": "Si1 0.00 0.00 1.92; H2 -0.90 0.94 2.68; H3 0.85 -0.66 2.97; H4 1.33 1.38 1.46; H5 -1.03 -1.16 1.58; Si(s) -0.60 -0.53 -0.82; Co(s) 0.97 0.90 0.07; H(l) 2.48 -2.13 2.73"}}, "notes": ["Some of the clean face's values are from a cell of another width.", "On the clean face, the saddle's mode hardly changes the reacting Si–H distance, so it's mainly another motion, such as a turn, a slide or an approach to the slab."], "doubts": ["Some of these results are doubtful; see the notes after them."], "notes_on_the_results": {"doubts": ["SiH4* has a moment, but r²SCAN+rVV10 would make the whole slab a magnet. So that method ran without spin, and its energy includes rev-vdW-DF2's change with spin, of -0.00 eV.", "In rev-vdW-DF2 1 of 5 starts of SiH4* didn't stay as they were. The lowest of those became SiH3* + H*, 0.04 eV above the given state, which may be short-lived.", "SiH3* has a moment, but r²SCAN+rVV10 would make the whole slab a magnet. So that method ran without spin, and its energy includes rev-vdW-DF2's change with spin, of -0.00 eV.", "On a rigid slab the saddle has no imaginary mode, so its lowest one is left out of the rates.", "The top has a moment, but r²SCAN+rVV10 would make the whole slab a magnet. So that method ran without spin, and its energy includes rev-vdW-DF2's change with spin, of -0.00 eV.", "The layer alone has a moment, but r²SCAN+rVV10 would make the whole slab a magnet. So that method ran without spin, and its energy includes rev-vdW-DF2's change with spin, of -0.00 eV."]}, "run_times": ["a search for a fragment's layers with the learned potential PET-MAD (284 atoms): 8,229 s on 16 vCPUs (AMD EPYC).", "anneals by molecular dynamics, and relaxations with a learned potential, and not DFT (154 atoms): 117 s on one shared H100.", "relaxations with a learned potential, and not DFT (154 atoms): 3 s on one shared H100.", "rev-vdW-DF2 relaxation of a slab in our DFT code, 5 runs (154 atoms): 309 to 691 s each on 16 vCPUs (AMD EPYC).", "rev-vdW-DF2 single point on a slab in our DFT code, with a search for lower electronic states, 5 runs (154 to 159 atoms): 78 to 3,207 s each on 16 vCPUs (AMD EPYC, Intel Xeon).", "a search for a fragment's poses with the learned potential PET-MAD (133 atoms): 581 s on 16 vCPUs (AMD EPYC).", "a search for a step's saddles with the learned potential PET-MAD, 2 runs (133 to 159 atoms): 1,273 to 1,850 s each on 16 vCPUs (AMD EPYC, Intel Xeon).", "a search for a fragment's poses among spectators with the learned potential PET-MAD (159 atoms): 1,125 s on 16 vCPUs (AMD EPYC).", "rev-vdW-DF2 search for a saddle and its ends in our DFT code, with the learned potential PET-MAD choosing the steps (159 atoms): 1,533 s on 16 vCPUs (AMD EPYC).", "r²SCAN+rVV10 single point on a slab in our DFT code, with a search for lower electronic states, 2 runs (154 to 159 atoms): 172 to 317 s each on 16 vCPUs (AMD EPYC, Intel Xeon).", "optB88-vdW single point on a slab in our DFT code, with a search for lower electronic states, 2 runs (154 to 159 atoms): 1,054 to 1,900 s each on 16 vCPUs (Intel Xeon).", "RPBE single point on a slab in our DFT code, with a search for lower electronic states, 2 runs (154 to 159 atoms): 841 to 1,480 s each on 16 vCPUs (AMD EPYC, Intel Xeon).", "rev-vdW-DF2 force constants of an adsorbate by finite differences in our DFT code (159 atoms): 1,092 s on 16 vCPUs (Intel Xeon)."]}